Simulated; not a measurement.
{"fragment": "Mo(CH2CHCHCH2)3", "formula": "MoC12H18", "covered_by": "CH2CHCHCH2*, 3 in the cell, or 1.7 a nm²", "face": "Mo(110)", "about": "Part of a network of reactions for the thermal atomic layer deposition of Mo on itself. The slab was cut from the crystal at rev-vdW-DF2's lattice (a = 3.149 Å), and is 6.7 Å thick, with its lowest 50% of atoms held. In rev-vdW-DF2's tests of this slab with Cl, CO and an adatom, a finer k-mesh than the energies' moved an energy of adsorption by up to 0.03 eV (1.5%), a wider cell (where the site was the same) by 0.02 eV (0.8%), and more held layers by 0.02 eV (0.9%), where the percentages are of those energies' mean size. ", "method": "Plane-wave PAW DFT in our DFT code. rev-vdW-DF2 made the structures and vibrations, from starts that learned potentials proposed, and r²SCAN+rVV10, optB88-vdW and RPBE are single points on those structures. optB88-vdW is close kin to rev-vdW-DF2, so their agreement shows little. RPBE has no dispersion, so it binds large fragments too weakly, to the slab and to each other. A star marks what is adsorbed. Energies are electronic, with no zero-point energy unless they say so. PET-MAD ran with D3 dispersion. The slab is Mo100, with its lowest 50 atoms held, in a cell of 1.75 nm² by 25 Å, with a dipole correction. Its k-mesh is 2×2 shifted for structures and 3×3 for energies, which are extrapolated from a Gaussian smearing of 0.2 eV. Each energy had a search for lower electronic states. rev-vdW-DF2's also tested for a magnet, and the other methods have spin only where it found one. In a bond or a structure the slab's atoms are marked (s) and the layer's (l), and z is from the slab's highest atom under the layer alone. Atoms count as bonded within 1.22 times the sum of their covalent radii plus 0.1 Å, and hollows of different stacking aren't told apart. Wavenumbers are with the slab held still, so by the reduced mass the stretch of a bond to one of its atoms is too low, by up to about half where that atom is much the lighter. The layer is held still too, so the stretch of a heavy atom's bond to one of its light atoms can be several times too low. The layer's copies are spectators, and whatever the equation names is added to them. Every structure has that same count, which stay whole on the slab but are arranged anew, and its energy is taken against the layer alone, as its own search arranged it, which needn't be the lowest way. What is added can squeeze the spectators into the rest of a small cell, which can cost more than on a wide face at this coverage. Only a metal atom that is added, bare or in a complex, may bond to spectators, and not if one of its ligands is their like. Any other bond to one counts as another species, and so as another step. Whether such a layer would form, or last at a process's temperature, isn't tested here.", "the_layer_alone_in_rev-vdW-DF2": {"copies_by_their_bonds": {"C to 1 Mo; C to 2 Mo (×2); C to 3 Mo; H to 1 Mo (×2)": 3}}, "known_errors": ["Against 9 binding energies of H, O and small molecules on Ru, Rh and Ir, derived from measurements, the mean absolute error was 0.33 eV (29% of the mean size) in rev-vdW-DF2, 0.49 (43%) in r²SCAN+rVV10, 0.33 (29%) in optB88-vdW and 0.29 (25%) in RPBE. In rev-vdW-DF2, all of them were too strong. RPBE's error is mostly that of NH₃ and two alkanes, which it binds too weakly or not at all. In rev-vdW-DF2, 7 differences between them of over 0.2 eV (0.61 on average) were 25% off, and 100% had the right sign. So rev-vdW-DF2 missed our pass mark (0.2 eV and 25%, with differences under 50% off and 85% right in sign). Trends between faces are barely tested. No measured case had a halogen, a precursor or a large ligand, or was on Mo or a compound.", "In all 26 whole reactions that were checked against tabulated enthalpies (of metal halides, carbonyls and RuO₄), all four methods put the way from the gaseous precursor to the film too far uphill, by a mean 1.6 to 1.9 eV a molecule (47% to 57% of the mean size). Their spread doesn't show this error, and how it's shared among the steps is unknown.", "That check is of clean faces. Among spectators only two values were checked, water's binding among O on Ru and CO's barrier to burning among O on Rh (with 0.44 of a layer, against the measured 0.5), and the mean absolute error was 0.18 eV (20% of the mean size) in rev-vdW-DF2, 0.33 (37%) in r²SCAN+rVV10, 0.18 (21%) in optB88-vdW and 0.27 (30%) in RPBE. These are too few for a pass.", "A lower arrangement may exist. A fragment that is no step's reactant has seldom had such a start.", "Of 161 random states and tops on covered faces, a search twice as long from another seed found one lower by over 0.1 eV for 29 (18%), by 1.12 eV at most, and only a higher one for 25. It found one for 1 of the 2 that had none.", "In 14 random cases with no spin in the narrower cells, VASP's r²SCAN+rVV10 gave the saddles' heights over their two ends within 0.008 eV of this program's on average (1.0% of their mean size), and 0.04 eV at worst."], "search": "The learned potential PET-MAD relaxed 56 starts, and then 32 changes to the lowest. The starts brought the free molecule down onto the layer or into a hole in it, or took its poses from the clean face, so a lower form may lie behind a barrier. One more had DFT's state on the clean face, held while the spectators settled. Another learned potential relaxed the lowest again. DFT relaxed 5 of the proposed structures.", "reaction": "Mo(CH2CHCHCH2)3(g) → Mo(CH2CHCHCH2)3*", "its_energy_eV": {"covered": {"rev-vdW-DF2": -3.82, "r²SCAN+rVV10": -4.41, "optB88-vdW": -3.58, "RPBE": -0.07, "range": "4.34 eV, 146% of their mean size (0.83 eV without RPBE)", "signs": "agree"}, "clean": {"rev-vdW-DF2": -6.94, "r²SCAN+rVV10": -7.72, "optB88-vdW": -6.38, "RPBE": -3.65}}, "rise_from_the_clean_face_eV": {"rev-vdW-DF2": 3.12, "r²SCAN+rVV10": 3.32, "optB88-vdW": 2.8, "RPBE": 3.57, "range": "0.77 eV, 24% of their mean size (0.52 eV without RPBE)", "signs": "agree"}, "in_rev-vdW-DF2": {"bonded": "Mo to 4 Mo; C to 2 Mo; H to 1 Mo (×5); C to 1 Mo (×6); C to 3 Mo (×4)", "bonded_on_the_clean_face": "Mo to 4 Mo; C to 3 Mo (×5); H to 1 Mo (×6); C to 1 Mo (×5); C to 2 Mo", "bonds_to_the_slab_Å": {"Mo1–Mo(s)": [2.44, 2.56, 2.89, 2.91], "C2–Mo(s)": [2.33, 2.35], "H3–Mo(s)": [2.11], "C5–Mo(s)": [2.16], "C7–Mo(s)": [2.37, 2.47, 2.61], "H8–Mo(s)": [2.15], "C9–Mo(s)": [2.38], "C12–Mo(s)": [2.21, 2.41, 2.47], "H14–Mo(s)": [1.99], "C15–Mo(s)": [2.51], "C19–Mo(s)": [2.37], "H21–Mo(s)": [2.02], "C22–Mo(s)": [2.37], "C25–Mo(s)": [2.35, 2.47, 2.69], "C27–Mo(s)": [2.17], "C29–Mo(s)": [2.29, 2.44, 2.66], "H30–Mo(s)": [2.14]}, "own_bonds_Å": {"C2–C5": 1.46, "C5–C7": 1.46, "Mo1–C9": 2.32, "C7–C9": 1.5, "C12–H14": 1.16, "Mo1–C15": 2.32, "C12–C15": 1.49, "Mo1–C17": 2.15, "C15–C17": 1.46, "Mo1–C19": 2.27, "C17–C19": 1.45, "C19–H21": 1.17, "Mo1–C22": 2.31, "C22–C25": 1.49, "C25–C27": 1.46, "C27–C29": 1.46}, "bader_charge_e": -2.97, "bader_charges_e": {"Mo1": 0.77, "C2": -0.38, "C5": -0.19, "C7": -0.29, "C9": -0.34, "C12": -0.47, "C15": -0.21, "C17": -0.2, "C19": -0.35, "C22": -0.37, "C25": -0.27, "C27": -0.18, "C29": -0.38}, "work_function_eV": {"the_layer_alone": 3.94, "with_it": 3.49}, "wavenumbers_cm-1": "120 130 158 172 177 184 207 217 220 226 238 272 288 297 297 333 342 349 360 363 388 412 418 426 460 471 496 537 541 562 607 645 649 651 665 688 694 712 751 840 866 876 877 929 960 972 981 1000 1004 1010 1026 1031 1040 1070 1077 1079 1095 1104 1112 1139 1146 1153 1185 1206 1218 1305 1307 1307 1311 1321 1323 1324 1352 1361 1366 2185 2302 2568 2608 2667 2777 2797 2806 2877 2882 2929 2953 2985 2999 3021 3022 3028 3036", "to_the_nearest_spectators_Å": ["H13–H(l) 1.67", "H28–H(l) 1.83", "H3–H(l) 1.85"], "structure_Å": "Mo1 0.00 0.00 1.86; C2 -2.69 -5.46 1.75; H3 -1.75 -6.07 1.94; H4 -3.51 -5.95 2.28; C5 -2.58 -4.04 2.11; H6 -3.27 -3.62 2.84; C7 -1.37 -3.28 1.78; H8 -0.42 -3.85 1.96; C9 -1.29 -1.88 2.29; H10 -2.27 -1.57 2.71; H11 -0.56 -1.85 3.13; C12 2.78 1.94 1.61; H13 3.19 2.92 1.97; H14 3.71 1.27 1.77; C15 1.69 1.46 2.50; H16 1.32 2.24 3.18; C17 1.72 0.15 3.15; H18 1.52 0.09 4.23; C19 1.94 -1.07 2.39; H20 1.90 -1.99 2.99; H21 2.90 -1.06 1.73; C22 -1.90 1.21 2.37; H23 -1.24 1.86 2.98; H24 -2.28 0.38 2.97; C25 -3.05 2.01 1.86; H26 -2.92 3.10 2.04; C27 -4.39 1.49 2.14; H28 -4.46 0.67 2.85; C29 -5.58 2.24 1.73; H30 -5.59 3.35 1.96; H31 -6.53 1.83 2.14; Mo(s) -1.82 1.26 0.00; Mo(s) -0.98 -1.43 -0.02; Mo(s) 1.00 1.35 0.09; Mo(s) 1.84 -1.32 0.03; Mo(s) -1.79 -6.50 -0.13; Mo(s) -2.73 -3.93 -0.04; Mo(s) 0.04 -3.94 -0.13; Mo(s) 3.78 1.20 -0.21; Mo(s) 2.77 3.80 -0.02; Mo(s) -4.47 1.25 -0.01; Mo(s) -2.70 3.88 -0.05; Mo(s) -5.52 3.81 -0.13; Mo(s) -7.24 1.32 -0.13; H(l) 2.29 4.29 2.25; H(l) -6.01 -0.28 2.66; H(l) -0.12 -5.93 2.79"}, "doubts": ["Some of these results are doubtful; see the notes after them."], "notes_on_the_results": {"doubts": ["In rev-vdW-DF2 1 of 7 starts of Mo(CH2CHCHCH2)3* on the clean face didn't stay as they were. The lowest of those became Mo(CH2CHCHCH2)2(CH2CHCHCH)* + H*, 3.44 eV above the given state, which may be short-lived."]}, "run_times": ["a search for a fragment's layers with the learned potential PET-MAD (190 atoms): 2,956 s on 16 vCPUs (AMD EPYC).", "anneals by molecular dynamics, and relaxations with a learned potential, and not DFT (130 atoms): 54 s on one shared H100.", "relaxations with a learned potential, and not DFT, 2 runs (130 to 161 atoms): 2 s each on one shared H100.", "rev-vdW-DF2 relaxation of a slab in our DFT code, 9 runs (130 to 161 atoms): 182 to 2,304 s each on 16 vCPUs (AMD EPYC, Intel Xeon).", "rev-vdW-DF2 single point on a slab in our DFT code, with a search for lower electronic states, 3 runs (130 to 161 atoms): 123 to 953 s each on 16 vCPUs (AMD EPYC, Intel Xeon).", "a search for a fragment's poses with the learned potential PET-MAD (131 atoms): 1,728 s on 16 vCPUs (Intel Xeon).", "a search for a fragment's poses among spectators with the learned potential PET-MAD (161 atoms): 463 s on 16 vCPUs (AMD EPYC).", "a search for spectators' places around a held fragment with the learned potential PET-MAD (161 atoms): 151 s on 16 vCPUs (AMD EPYC).", "r²SCAN+rVV10 single point on a slab in our DFT code, with a search for lower electronic states, 2 runs (130 to 161 atoms): 268 to 498 s each on 16 vCPUs (AMD EPYC, Intel Xeon).", "optB88-vdW single point on a slab in our DFT code, with a search for lower electronic states, 2 runs (130 to 161 atoms): 142 to 149 s each on 16 vCPUs (AMD EPYC, Intel Xeon).", "RPBE single point on a slab in our DFT code, with a search for lower electronic states, 2 runs (130 to 161 atoms): 84 to 138 s each on 16 vCPUs (AMD EPYC).", "rev-vdW-DF2 force constants of an adsorbate by finite differences in our DFT code, 6 runs (161 atoms): 1,176 to 2,205 s each on 16 vCPUs (AMD EPYC, Intel Xeon)."]}